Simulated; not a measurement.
{"formula": "LiNi(CO3)(SO4)", "space_group": "P2_1", "property": "band gap", "method": {"name": "HSE06, without phonons or spin–orbit coupling", "program": "dft", "known_error": "In our tests on 44 magnetic insulators of 3d metals, HSE06 missed the measured gap, mostly an edge of absorption, by 0.7 eV on average, and was usually too wide."}, "notes": ["Whether the gap is direct is judged in the zone of the magnetic cell, which is twice as large as the crystal's primitive cell and folds its bands.", "The remaining notes are on the crystal's structure and ground state.", "r²SCAN+U can choose the wrong magnetic order, or give one to a crystal that really has none."], "structure": {"cell": {"a": 4.931, "b": 6.433, "c": 8.358, "beta": 93.5}, "sites": [["Li", "2a", 0.2188, 0, 0.2763], ["Ni", "2a", 0.2159, 0.2608, 0.8433], ["C", "2a", 0.2835, 0.2567, 0.5641], ["S", "2a", 0.2727, 0.7654, 0.9168], ["O", "2a", 0.0479, 0.269, 0.625], ["O", "2a", 0.1517, 0.7783, 0.0751], ["O", "2a", 0.1697, 0.5812, 0.8275], ["O", "2a", 0.2082, 0.9474, 0.8184], ["O", "2a", 0.3178, 0.2228, 0.4223], ["O", "2a", 0.427, 0.2427, 0.05], ["O", "2a", 0.4775, 0.2772, 0.6754]], "relaxed_in": "r²SCAN+U (U = 2.4 eV on Ni)", "starting_structure": "a calculated one from the Alexandria database"}, "values": {"band_gap_eV": 2.07, "gap_type": "indirect", "least_direct_gap_eV": 2.14, "sizes_of_the_largest_moments_within_atomic_spheres_μB": {"Ni": 1.42, "O": 0.17}}, "ground_state": {"method": "r²SCAN+U", "program": "dft", "energy_above_hull_meV_per_atom": 106, "band_gap_eV": 0.96, "magnetic_order": "antiferromagnetic"}, "run_times": {"this_property": ["HSE06 single point with band energies (44 atoms, 20 k-points, bands at 6 k-points, spin-polarised): 3.8 min on 32 vCPUs (Intel Xeon)."]}}